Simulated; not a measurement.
{"formula": "Sr2Pt2In", "space_group": "C2/c", "property": "vacancy", "of": {"defect": "Sr vacancy", "charge": 0}, "method": {"name": "r²SCAN supercell, relaxed in a fixed cell", "program": "dft", "known_error": "In 25 pure metals the vacancy's energy was 0.3 eV from the measured one on average and up to 1.1 eV off; no alloy or metallic compound was checked, and of magnetic compounds only two oxides, whose O vacancies were 0.3 and 0.9 eV too high."}, "notes": ["It is in a supercell of 60 atoms that repeats every 10.4 Å.", "In the compound the chemical potential of Sr is at most its element's, and wherever it is lower, the vacancy costs less by as much.", "The values leave out spin–orbit coupling."], "values": {"formation_energy_with_its_atom_put_in_its_element_eV": 2.59, "the_same_with_no_atom_moved_eV": 2.91, "element_as": "fcc Sr (space group Fm-3m, ferromagnetic in r²SCAN, unlike the real metal; the moments lower that metal by about 8 meV per Sr atom)", "change_of_net_moment_muB": 0.0}, "structure": {"cell": {"a": 10.353, "b": 6.016, "c": 8.31, "beta": 103.2}, "sites": [["Sr", "8f", 0.1478, 0.1429, 0.1469], ["Pt", "8f", 0.1376, 0.3615, 0.502], ["In", "4e", 0, 0.6327, 0.25]], "relaxed_in": "r²SCAN", "starting_structure": "a measured one from the Crystallography Open Database"}, "ground_state": {"method": "r²SCAN", "program": "dft", "energy_above_hull_meV_per_atom": 0, "magnetic_order": "none"}, "notes_on_the_results": {"notes": ["Relaxing moves the nearest atoms: 6 Pt by 0.06 Å outwards on average; 4 In by between 0.08 Å inwards and 0.06 Å outwards; 4 Sr by 0.11 to 0.27 Å inwards.", "A learned potential (PET-OMat) gave DFT its first guess, and found no other low minimum by pushing the atoms around this vacancy."]}, "run_times": {"this_property": ["The learned potential PET-OMat, relaxations of a supercell with a vacancy (59 atoms, 1 defect position): 22 s on 16 vCPUs (AMD EPYC).", "r²SCAN relaxation in a fixed cell, 2 runs (12 k-points, 4 steps): 83 s (59 atoms) and 1.7 min (60 atoms) on 16 vCPUs (Intel Xeon).", "r²SCAN single point, 5 runs: from 19 s (10 atoms, 576 k-points) to 7.4 min (59 atoms, 96 k-points) on 16 vCPUs (Intel Xeon), summing to 14 min.", "r²SCAN single point (10 atoms, 72 k-points): 13 s on 4 vCPUs (Intel Xeon).", "Together these used 4.6 vCPU-hours.", "Its runs, timed or not, include those on the perfect crystal, but not any shared ones behind its element's energy."]}}